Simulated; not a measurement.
{"formula": "AuSCl5", "space_group": "P2_1/c", "property": "spin–orbit splittings at the band edges", "method": {"name": "r²SCAN with spin–orbit coupling", "program": "dft", "known_error": "In our tests on 11 semiconductors with no atom heavier than tellurium, r²SCAN's split-off energies were typically 5% under the measured ones (in Carrier and Wei, arXiv:cond-mat/0403409), while its gaps are usually too narrow, and its spin splittings have had only one test against measurement (Sakano et al., arXiv:1205.3005)."}, "notes": ["The bands, and so the gap, were made self-consistent with spin–orbit coupling, with no atom moved.", "The crystal has an inversion, which with time reversal keeps every level twofold, so no band's spins are split.", "Coordinates of k are in the reciprocal axes of the conventional cell.", "The remaining notes are on the crystal's structure and ground state.", "In a crystal of molecules, the gap in r²SCAN+rVV10 was typically 35 to 45% narrower than by G₀W₀ in our tests."], "structure": {"cell": {"a": 8, "b": 8.081, "c": 12.798, "beta": 116.1}, "sites": [["Au", "4e", 0.0896, 0.1739, 0.1554], ["S", "4e", 0.236, 0.2273, 0.0354], ["Cl", "4e", 0.0761, 0.617, 0.2399], ["Cl", "4e", 0.179, 0.6514, 0.5186], ["Cl", "4e", 0.2468, 0.024, 0.5457], ["Cl", "4e", 0.3559, 0.2096, 0.323], ["Cl", "4e", 0.506, 0.1667, 0.1209]], "relaxed_in": "r²SCAN+rVV10", "starting_structure": "a measured one from the Crystallography Open Database"}, "values": {"r²SCAN_gap_without_the_coupling_eV": 2.02, "r²SCAN_gap_with_the_coupling_eV": 2.01, "valence_top_at": "near k = (0.5, 0.37, 0)", "conduction_bottom_at": "zone-boundary point k = (0.5, 0, 0)", "valence_spin_splitting_meV": 0, "valence_spin_splitting_coefficient_α_eV_Å": 0, "conduction_spin_splitting_meV": 0, "conduction_spin_splitting_coefficient_α_eV_Å": 0}, "ground_state": {"method": "r²SCAN+rVV10", "program": "dft", "energy_above_hull_meV_per_atom": 0, "magnetic_order": "none"}, "notes_on_the_results": {"notes": ["Without the coupling, neither edge is a threefold level that lies clear of the other bands, so no split-off energy is given."]}, "run_times": {"this_property": ["r²SCAN single point (28 atoms, 12 k-points): 24 s on 4 vCPUs (Intel Xeon).", "r²SCAN single point (28 atoms, 60 k-points): 10 s on 16 vCPUs (AMD EPYC).", "r²SCAN single point with band energies, 3 runs (28 atoms, 12 k-points): from 9 s (bands at 26 k-points) to 15 s (bands at 61 k-points) on 16 vCPUs (AMD EPYC), summing to 37 s.", "r²SCAN+SOC single point with band energies (28 atoms, 12 k-points, with a search for the band edges over many further k-points): 33 s on 16 vCPUs (AMD EPYC).", "Together these used 23 vCPU-minutes."]}}